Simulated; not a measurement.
{"material": "amorphous Sn₀.₉Si₀.₁O₁.₂₂N₀.₅₂ on monolayer WSe₂", "family": "amorphous insulators on monolayer channels", "design": {"channel": "WSe2", "host": "Sn", "guest": "Si", "share": 0.1, "nitrogen": 0.3}, "method": "Our DFT code. PAW at 500 eV. The learned potential PET-MAD quenches 16 films of the insulator, with some water on their faces, and lays one sheet on each. r²SCAN+rVV10 relaxes these periodic stacks for up to about eight steps. They line up the two sides' potentials in r²SCAN. The insulator's edges are medians over six cells of the glass alone, which PET-MAD quenches and r²SCAN relaxes, from PBE0 with 1/ε∞ of exact exchange in a snapshot of their vibrations. The channel's are HSE06's, with spin–orbit shifts. VASP gives ε∞, the channel's lattice and those shifts.", "check_against_measurements": {"summary": "This method failed its check, against 20 barriers for holes by photoemission on MoS₂ and WS₂ of one or more layers. A change of insulator was 1.31 eV off (root mean square), where 0.5 was allowed and predicting no change gives 1.28. The values were 1.0 eV off, and the worst, one each of TiO₂ and ZnO, 2.5 eV. Three changes of channel on silica were 0.95 eV off, against 0.57. Six conduction edges by internal photoemission were from 0.4 eV too low to 1.4 eV too high. These figures are from before hydrogen was tethered to the anions in the melt. The channel's gap, which the barrier for electrons subtracts, is unchecked, as are the density, the permittivity and the bonds.", "properties": {}}, "no_result": "Only 3 of the 6 cells of the glass could be calculated.", "run_times": ["r²SCAN and HSE06 on the channel in our DFT code, 2 runs (3 to 12 atoms): 24 to 45 s each on 16 vCPUs (AMD EPYC, Intel Xeon).", "melt, quench and vibrations of the glass with PET-MAD, 6 runs (115 atoms): 1,071 to 2,558 s each on 4 vCPUs (AMD EPYC, Intel Xeon).", "r²SCAN relaxation of the glass in our DFT code, 6 runs (115 atoms): 277 to 1,007 s each on 16 vCPUs (AMD EPYC).", "levels of the glass in our DFT code, once with HSE06 and twice with dielectric-dependent PBE0, 3 runs (115 atoms): 346 to 609 s each on 16 vCPUs (AMD EPYC).", "melt and quench of the film with PET-MAD, 16 runs (148 atoms): 999 to 3,826 s each on 4 vCPUs (AMD EPYC, Intel Xeon).", "relaxation of the sheet on the film with PET-MAD and D3, 16 runs (184 atoms): 498 to 924 s each on 4 vCPUs (AMD EPYC, Intel Xeon).", "r²SCAN+rVV10 relaxation of the stack in our DFT code, 16 runs (184 atoms): 104 to 364 s each on 16 vCPUs (AMD EPYC, Intel Xeon)."]}